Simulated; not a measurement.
{"formula": "MgFe4As12", "space_group": "Im-3", "property": "Bader charges", "method": {"name": "r²SCAN, with Bader's analysis of the density", "program": "our DFT code", "known_error": "In our tests on over 100 crystals, our DFT code's and VASP's mean charges of an element differed by 0.01 e in the median, and by about 0.3 e at most, in perchlorates, where our DFT code's match a calculation with all the electrons."}, "notes": ["A Bader charge is not an oxidation state: in a salt it's usually smaller, and in an alloy it also counts how the atoms share the space.", "Our own script averages the atoms' charges, and gives any maximum of the density on a bond between two like atoms of a non-metal or metalloid to those atoms.", "Electrons between the atoms, as in an electride, count as an atom's unless the density has a maximum there.", "The remaining notes are on the crystal's structure and ground state.", "r²SCAN puts the magnetic metals Cr, Fe and Co too low in energy beside many of their compounds, so one that has been made can seem unstable, most of all where that element is among its competing phases.", "r²SCAN can give a metal moments that are too large, or that the real one lacks, and can choose the wrong order."], "values": {"mean_charges_e": {"Mg": 1.62, "Fe": 0.34, "As": -0.25}, "mean_basin_volumes_Å3": {"Mg": 7.3, "Fe": 11.1, "As": 19.7}}, "structure": {"cell": {"a": 8.32}, "sites": [["Mg", "2a", 0, 0, 0], ["Fe", "8c", 0.25, 0.25, 0.25], ["As", "24g", 0, 0.1509, 0.342]], "relaxed_in": "r²SCAN", "starting_structure": "a calculated one from the Alexandria database"}, "ground_state": {"method": "r²SCAN", "program": "our DFT code", "energy_above_hull_meV_per_atom": 73, "magnetic_order": "antiferromagnetic"}, "run_times": {"this_property": ["Our DFT code, r²SCAN single point with Bader charges (34 atoms, 250 k-points, spin-polarised): 2.9 min on 16 vCPUs (Intel Xeon)."]}}